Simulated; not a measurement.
{"formula": "Ba2ScSbO6", "space_group": "Fm-3m", "property": "point defect", "of": {"defect": "Sb vacancy"}, "method": {"name": "r²SCAN supercell at one k-point, searched from several starting structures in PBEsol, corrected for its size, and set against HSE06's band edges", "program": "VASP 6.6.1, with our DFT code for the band edges and the permittivity, our DFT code for the search for higher spins, and pydefect 0.10.1 for the correction"}, "notes": ["The remaining notes are on the crystal's structure and ground state.", "The gap in r²SCAN is typically 20 to 30% too narrow, by our tests."], "caution": "Some of these results are doubtful; see the notes after them.", "structure": {"cell": {"a": 8.221}, "sites": [["Ba", "8c", 0.25, 0.25, 0.25], ["Sc", "4a", 0, 0, 0], ["Sb", "4b", 0.5, 0.5, 0.5], ["O", "24e", 0.257, 0, 0]], "relaxed_in": "r²SCAN", "starting_structure": "a calculated one from the Materials Cloud three-dimensional crystals database, as copied in the data set Massive Atomic Diversity"}, "values": {"host_band_gap_eV": 5.34, "stable_charges": null, "transition_levels": [{"charges": "+3/+2", "above_valence_band_eV": null, "below_conduction_band_eV": null}, {"charges": "+2/0", "above_valence_band_eV": 1.28, "below_conduction_band_eV": 4.06}, {"charges": "0/-1", "above_valence_band_eV": null, "below_conduction_band_eV": null}, {"charges": "-1/-5", "above_valence_band_eV": null, "below_conduction_band_eV": null}], "formation_energy_with_fermi_level_at_valence_band_top_eV": {"+3": null, "+2": 3.86, "0": 6.43, "-1": 8.02, "-2": null, "-5": null}, "formation_energy_with_fermi_level_in_mid_gap_eV": null, "growth_for_these_energies": {"favours_the_defect": "most", "chemical_potentials_from_elements_at_0_K_eV": {"Sb": -5.75}, "in_equilibrium_with": ["O₂ gas at 1000 K and 1 bar", "solid BaO from the Materials Project", "solid Ba₃Sc₂O₆ from OQMD"]}, "opposite_growth": {"chemical_potentials_from_elements_at_0_K_eV": {"Sb": 0.0}, "in_equilibrium_with": ["elemental Sb"], "adds_to_formation_energy_eV": 5.75}, "unpaired_electrons": {"+3": 2, "+2": 1, "0": 1, "-1": 0, "-5": null}}, "ground_state": {"method": "r²SCAN", "program": "our DFT code", "energy_above_hull_meV_per_atom": 0, "magnetic_order": "none"}, "notes_on_the_results": {"notes": ["Charges from +3 to −5 were calculated, in a supercell of 60 atoms whose images lie 10.1 Å apart. There, at one mean-value k-point, away from Γ, VASP relaxed 60 defect structures with PBEsol, and then, with r²SCAN, the best at each charge that the defect held. A relaxation stops, often at its first step in the second functional, once it is predicted to gain under 4 meV more in the first or 8 meV in the second, and that gain is counted. One that runs out of steps may have up to 50 meV left. The size correction (after Kumagai and Oba) uses a static permittivity of 20.", "Aligned by the mean electrostatic potential, HSE06's valence-band top lies 0.79 eV below r²SCAN's, and its conduction-band bottom 0.46 eV above r²SCAN's, whose gap is 4.09 eV with the supercell's settings. These values leave out spin–orbit coupling, which hardly changes the ground state's gap. Unless it is said below, a deep level stays put while those edges move, so its depth changes by that edge's shift.", "The level (+2/0) takes more than one electron at once, but the energy at a charge of +1 isn't settled, so a negative U isn't shown.", "At a charge of −5, its 6 nearest O (at first 2.00 Å away) move about 0.25 Å outwards. At a charge of −1, one O atom nearby moves 1.7 Å towards the site, and then has 2 O at 1.47 Å. At a charge of 0, with one unpaired electron and 78% of the atoms' spin on four O, one O atom nearby moves 1.6 Å towards the site, and then has 2 O at 1.41 Å. At a charge of +2, with one unpaired electron and 69% of the atoms' spin on two O, one O atom nearby moves 1.6 Å, and then has 2 O at 1.44 Å, while one other O atom moves 1.4 Å, and 5 atoms have between them formed 3 O–O bonds of 1.40 to 1.45 Å. At a charge of +3, with two unpaired electrons and 72% of the atoms' spin on three O, one O atom nearby moves 1.6 Å, and then has 2 O at 1.42 Å, while one other O atom moves 1.5 Å, and 5 atoms have between them formed 3 O–O bonds of 1.33 to 1.43 Å.", "Where a closed shell's last filled and first empty orbitals lay close in energy and were at least partly localised, our DFT code relaxed it in r²SCAN both without spin and as a triplet. For the charge of +3, where they lay 0.37 eV apart, the triplet was then relaxed in VASP too, and there it lies 0.37 eV lower than the closed shell, and so takes its place. No state with opposed spins and no net moment was sought.", "At a charge of −1 at least one starting structure didn't settle, or rearranged the whole cell, and is left out. At a charge of −3 or above, the vacancy's holes can bond the anions around it in many ways. So further starting structures brought those anions together, or moved one towards the empty site. The most promising new structures, if any, were also relaxed in r²SCAN, and count where it finds them clearly lower. A still lower one isn't ruled out. At a charge of −5 the correction for the cell's size is 4.6 eV. It takes the charge as a point, and hasn't been tested here at so high a charge, so what rests on that state is less sure than usual.", "Where this defect's charge is +3, +2 or +1, an atom has left its site, or a carrier lies some way off, so the defect has no clear centre. The size correction's point charge is then put at whichever of several places, among the defect's parts, makes the correction largest. One point charge describes so extended a defect only roughly, so those energies and their levels are less sure.", "This method gives each carrier all of its band edge's move from r²SCAN to HSE06, or none of it, though a carrier may really take a part. Carriers that several atoms near the defect share are given none, which may leave the calculated state too low at a charge of +3, +2, +1, 0 and −3. So the energy at a charge of +3, +1 or −3 turns on that, and isn't settled. That leaves the list of stable charges and the levels (+3/+2) and (0/−1) unsettled.", "With the Fermi level at the conduction-band bottom, Sc on Sb's site and a distant vacancy of Sc together seem to cost less, so there this vacancy may turn into such a pair.", "O₂ is taken as no richer than at 1000 K and 1 bar, and all else is at 0 K. With the Fermi level near enough to the conduction-band bottom its energy is below zero, so it would form until it had pushed the Fermi level back.", "The size correction reaches 4.6 eV, so the energy at a charge of −5 is less sure. Each charge's spin was chosen at a k-point that splits degenerate levels, and in PBEsol unless another came close there or a triplet was run as above, so a higher one may be the true one. Only the nearest neighbours are listed, so longer bonds may be left out. HSE06 often makes so wide a gap too narrow, by a few tenths of an eV or, in the widest, by over 2 eV, so levels may lie further from one edge or both than is given, and one just inside the true gap may be missed. The edges' error also passes into the formation energies of charged states, and of those with a shallow or localised carrier.", "Separate calculations, on this crystal or similar ones, suggest that, at a charge of −2, −3, −4 or −5, the vacancy may have a lower structure than this search found, in which an atom of another element has left its own site for the empty one. So the values that this is estimated to change most aren't given, and others may be off by some tenths of an eV. The other values and notes are for the structures that were found, which may persist behind a barrier that wasn't calculated."], "on_the_method": {"known_error": "This sort of defect wasn't checked systematically, but donors' levels deeper than 0.1 eV were 0.4 eV from measured ones on average, and anion vacancies' 0.6 eV; formation energies were 0.5 eV off for Schottky and Frenkel pairs, nearly all in halides, and a like calculation of neutral oxygen vacancies was 0.8 eV off."}}, "run_times": {"this_property": ["Our DFT code, HSE06 single point (10 atoms, 4×4×4 k-mesh): 12 s on 16 vCPUs (Intel Xeon).", "Our DFT code, r²SCAN single point with band energies (10 atoms, 5×5×5 k-mesh, bands at 4 k-points): 8 s on 4 vCPUs (Intel Xeon).", "Our DFT code, r²SCAN DFPT Γ-point phonons, permittivity and Born charges with their ground state (10 atoms, 4×4×4 k-mesh, further k-points of its own for the field's response): 37 s on 4 vCPUs (AMD EPYC).", "pydefect, finite-size charge corrections, 82 runs: 1 to 5 s each on 4 vCPUs, summing to 3.5 min.", "Our DFT code, r²SCAN relaxation of a supercell's atoms, to compare its spins, 2 runs (59 atoms, 1 k-point): 48 s (3 steps) and 3.2 min (spin-polarised, 6 steps) on 4 vCPUs (Intel Xeon).", "Its runs, timed or not, include those on the perfect crystal, and any on an element, but not those behind its hull of competing phases."]}}